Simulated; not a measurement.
{"formula": "InVO4", "space_group": "Cmcm", "property": "the band gap in LAK, TASK, mTASK or HLE17, semilocal stand-ins for a hybrid", "method": {"name": "a meta-GGA made for gaps, starting from the crystal as relaxed in r²SCAN", "program": "VASP 6.6.1", "settings": {"functional": "mTASK"}, "run_in": "mTASK", "in_general": "Each meta-GGA is self-consistent on the ground state's structure and magnetic order, without spin–orbit coupling. In our tests against measured gaps, mean errors for s–p semiconductors and wide-gap insulators were: TASK +0.1 and −0.5 eV, mTASK +0.4 and +0.5, LAK −0.2 and −2.4, HLE17 −0.3 and −1.7, and r²SCAN −0.6 and −2.5. All were low for oxides with empty d shells, and TASK averaged −0.7 in oxides and fluorides. VASP gives the levels, and our own scripts find the band edges. Any check in GPAW calls Libxc through a wrapper of our own for LAK and HLE17, and makes some of its PAW files afresh."}, "structure": {"cell": {"a": 5.745, "b": 8.523, "c": 6.645}, "sites": [["In", "4a", 0, 0, 0], ["V", "4c", 0, 0.3599, 0.25], ["O", "8f", 0, 0.248, 0.0458], ["O", "8g", 0.2431, 0.9752, 0.25]], "relaxed_in": "r²SCAN", "starting_structure": "a measured one from the Crystallography Open Database"}, "values": {"band_gap_in_mTASK_in_eV": 4.26, "excess_of_the_least_direct_gap_over_the_band_gap_in_mTASK_in_eV": 0}, "notes_on_the_results": {"notes": ["Band gap in mTASK, by VASP, on the structure that r²SCAN gave: 4.26 eV, direct, at the zone-boundary point k = (0, 1, 0). Here k is in the reciprocal axes of the conventional cell.", "Band gap in r²SCAN itself, by our DFT code in the ground state: 3.60 eV, direct, at the zone-boundary point k = (0, 1, 0)."]}, "run_times": {"this_calculation": ["VASP, mTASK ground state and band-edge search (12 atoms, 60 k-points): 7.0 min on 16 vCPUs (AMD EPYC)."]}}